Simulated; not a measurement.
{"formula": "V3Mo3B4", "space_group": "Amm2", "property": "optical response and colour of a metal", "method": {"name": "r²SCAN", "program": "dft", "known_error": "In our tests on 21 metals, its reflectance near 633 nm missed the measured one by 4 percentage points in the median, but by 19 to 28 in copper, TiN and AuAl₂, and in an earlier test by 38 in VN."}, "notes": ["The spectrum is that of independent particles, without local fields or spin–orbit coupling. The free electrons' damping isn't calculated, but taken as 0.1 eV. The transitions between bands are smeared by 0.1 eV, and their lifetimes, which would smooth peaks and dips, are left out.", "A reflectance is a flat surface's at normal incidence, and the colour is that of its mirror reflection in daylight. They and ε are means over polarisations. The film is free-standing and has that mean ε, and the sunlight is AM1.5G. The sphere is far smaller than the wavelength, and a value for a range is a mean over photon energy.", "The lowest plasmon is taken as the first energy at which ε₁ rises through zero with an ε₂ under 2, or under 5 if that zero is sharp."], "structure": {"cell": {"a": 3.096, "b": 8.244, "c": 8.263}, "sites": [["V", "2a", 0, 0, 0], ["V", "4e", 0.5, 0.2477, 0.0721], ["Mo", "2a", 0, 0, 0.6452], ["Mo", "4d", 0, 0.1789, 0.3217], ["B", "2b", 0.5, 0, 0.2052], ["B", "2b", 0.5, 0, 0.4343], ["B", "4e", 0.5, 0.1101, 0.8271]], "relaxed_in": "r²SCAN", "starting_structure": "a calculated one from the Alexandria database"}, "values": {"unscreened_plasma_energy_of_free_electrons_eV": 3.97, "least_unscreened_plasma_energy_over_polarisations_eV": 3.43, "polarisation_of_plasmon_and_onset": "along b", "lowest_plasmon_eV": null, "interband_onset_eV": null, "reflectance_percent": {"450 nm": 50, "550 nm": 55, "633 nm": 59, "650 nm": 59}, "permittivity_at_633_nm": {"ε1": 1.1, "ε2": 29}, "interband_ε2": {"0.5 eV": 64, "0.75 eV": 49, "1 eV": 44, "1.25 eV": 41, "1.5 eV": 31, "2 eV": 28, "3 eV": 21, "5 eV": 15}, "colour_CIELAB": {"L*": 79, "a*": 2, "b*": 5, "C*": 5}, "sunlight_absorbed_by_an_opaque_piece_percent": 41, "daylight_through_a_10_nm_film_percent": 19, "width_of_hyperbolic_range_eV": 0.0, "absorption_of_a_small_sphere_in_water_um2_per_um3": {"400 to 700 nm": 11, "700 to 1350 nm": 4.0}, "mean_interband_ε2_from_800_to_2500_nm": 45}, "ground_state": {"method": "r²SCAN", "program": "dft", "energy_above_hull_meV_per_atom": 0, "magnetic_order": "none"}, "notes_on_the_results": {"notes": ["The free electrons' plasma energy is 3.97 eV (3.4 along a, 4.2 along b and 4.2 along c). The plasmon is given for light polarised along b, where the crystal conducts best. That polarisation's ε₁ first rises through zero at 0.88 eV, but with an ε₂ of 36 that is too damped to count as a plasmon. That polarisation has no plasmon up to 24 eV.", "For light polarised along b, the ε₂ of the transitions between bands is already over 1 at 0.3 eV, the lowest energy that is looked at, so no onset is given.", "At 633 nm, depending on the polarisation, it reflects 57% along a, 60% along b and 59% along c, a contrast of 3 points.", "The absorption of a small sphere of it in water has no strong, clear peak between 0.5 and 5 eV, but rises to 35 μm² per μm³ by 5 eV. The sphere's plasmon needs ε₁ near −3.5 and a small ε₂.", "From 3.31 eV to 5.23 eV, ε₁ is negative for one polarisation and positive for another, and that is the widest of several such stretches. But to count as hyperbolic it has to be larger in size than ε₂ in both, and no such range is 0.05 eV wide. Within that stretch it comes nearest at 4.50 eV, where ε is 2.1 + 15i along a, −1.7 + 15i along b and −1.9 + 14i along c."]}, "run_times": {"this_property": ["r²SCAN single point with independent-particle optics (10 atoms, 576 k-points, 144-point k-mesh for the optics, 115 bands, k·p interpolation between the k-points): 75 s on 4 vCPUs (AMD EPYC)."]}}